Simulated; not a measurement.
{"title": "Ir dissolved in Zr", "series": ["Guests in Zr, between the sites", "Guests in Zr, on the host's site", "Ir in elemental metals, between the sites", "Ir in elemental metals, on the host's site"], "method": "Plane-wave PAW DFT in our DFT code, in a neutral periodic cell of the ideal crystal, of fixed size, at 0 K, with no zero-point energy or spin–orbit coupling. The learned potential PET-MAD-S 1.6 proposed starting structures, and gives none of the values. r²SCAN relaxed them with quicker settings: a 2×2×2 k-mesh, a smearing of 0.2 eV, coarser grids, larger cores for a host's late metals, and plane waves that fade out around 390 eV. r²SCAN's energies are single points at those structures, on a 5×5×4 mesh (interpolated from a coarser one) with that cutoff at 570 eV and a search for lower electronic and magnetic states, and are extrapolated from a smearing of 0.1 eV to none. PBEsol, RPBE and optB86b-vdW gave single points on the coarse mesh, with spin only where r²SCAN has moments and with those structures stretched to each one's own lattice, and take r²SCAN's correction for the mesh.", "definitions": "A solution energy is that of putting one guest atom in the crystal, and is positive where that costs energy. The guest comes from face-centred cubic Ir. A removed host atom joins the host. A relaxation volume is by how much the defect would swell the crystal at a fixed shape (which the bulk modulus also assumes), from the cell's pressure. The strain energy is roughly what that swelling would take off the solution energy, and hasn't been taken off. A route's highest saddle includes the making of any vacancy, and so is its activation energy in equilibrium, along its easiest direction. Routes and sites that aren't listed aren't compared, and may be lower.", "known_errors": "These solution energies haven't been checked against measurements. Fast diffusers' activation energies in Ti and Zr were on average 24% off the measured ones. That misses our mark for the values. In metals, solutes' activation energies by vacancies were on average 6% off the measured ones, and their differences 74%. That misses our mark for the differences. In tests, a final mesh 1.6 times as dense moved 9 solution energies by 0.03 eV on average (0.9% of their size, and 0.06 eV at most). Cells of twice the size moved 15 solution energies by 0.05 eV on average (1.4% of their size, and 0.19 eV at most). VASP in our DFT code's place moved 9 solution energies by 0.01 eV on average (0.3% of their size, and 0.03 eV at most).", "doubts": ["Some of these results are doubtful; see the notes after them."], "host": {"name": "Zr", "structure": "hexagonal close-packed", "space_group": "P6_3/mmc (194)", "r²SCAN lattice constants, Å": [3.245, 3.245, 5.155], "r²SCAN bulk modulus, GPa": 95, "supercell": "96 sites, at least 12.98 Å from their images"}, "sites": {"on the Zr site": {"solution energy, eV": {"r²SCAN": -0.73, "PBEsol": -0.59, "RPBE": -0.67, "optB86b-vdW": -0.69}, "agreement": "r²SCAN, PBEsol, RPBE and optB86b-vdW put it from -0.73 to -0.59 eV, a spread of 19% of r²SCAN's value.", "in r²SCAN": {"guest's nearest atoms' distances, Å": {"Zr": [2.66, 2.66, 2.98, 2.98, 3.01, 3.01, 3.26, 3.26, 3.41, 3.43]}, "guest's moment, μB": 0.0, "relaxation volume, Å³": -10.9, "those distances in the perfect crystal, Å": {"Zr": [3.19, 3.19, 3.19, 3.19, 3.19, 3.19, 3.24, 3.24, 3.24, 3.24, 3.24, 3.24]}, "guest's distance from the site, Å": 0.74, "largest move of a host atom, Å": 0.25, "strain energy of the fixed cell, eV": 0.02, "atoms around the guest (x y z from it, Å)": "Zr 1.60 -2.12 0.02; Zr -1.60 -2.12 0.02; Zr 1.60 -0.17 -2.52; Zr -1.60 -0.17 -2.52; Zr -1.60 -0.17 2.54; Zr 1.60 -0.17 2.54; Zr 3.16 0.81 0.01; Zr -3.16 0.82 0.01; Zr 0.00 2.46 -2.36; Zr 0.00 2.46 2.39"}}, "added, as an interstitial": {"solution energy, eV": {"r²SCAN": 0.09, "PBEsol": 0.28, "RPBE": 0.18, "optB86b-vdW": 0.22}, "agreement": "r²SCAN, PBEsol, RPBE and optB86b-vdW put it from 0.09 to 0.28 eV, a spread of 211% of r²SCAN's value.", "in r²SCAN": {"form": "The guest lies off the sites, 1.88 Å from the nearest.", "guest's nearest atoms' distances, Å": {"Zr": [2.54, 2.54, 2.55, 2.61, 2.61, 2.74, 3.25]}, "guest's moment, μB": 0.0, "relaxation volume, Å³": 20.9, "atoms around the guest (x y z from it, Å)": "Zr -1.81 -0.47 -1.72; Zr 0.03 -1.79 1.81; Zr 1.83 -0.46 -1.71; Zr -1.66 1.46 1.39; Zr 1.68 1.45 1.38; Zr 0.02 2.34 -1.42; Zr 0.01 -3.05 -1.12; Zr -3.06 -1.41 1.10", "strain energy of the fixed cell, eV": 0.06}}}, "compared": {"lowest of these sites": {"r²SCAN": "Zr site", "PBEsol": "Zr site", "RPBE": "Zr site", "optB86b-vdW": "Zr site"}, "each route's highest saddle over the guest on its lowest site, eV": {"as an interstitial": {"r²SCAN": 1.07, "PBEsol": 1.21, "RPBE": 1.17, "optB86b-vdW": 1.24}, "by vacancies": {"r²SCAN": 3.07, "PBEsol": 2.94, "RPBE": 2.72, "optB86b-vdW": 2.89}}, "lowest of these routes": {"r²SCAN": "as an interstitial", "PBEsol": "as an interstitial", "RPBE": "as an interstitial", "optB86b-vdW": "as an interstitial"}}, "notes_on_the_results": {"doubts": ["The route as an interstitial has doubts, which its own record lists."]}, "run_times": ["r²SCAN relaxation of the perfect supercell, in our DFT code (96 atoms): 91 s on 16 vCPUs (AMD EPYC).", "r²SCAN single points at the full cutoff, on the fine mesh with a search for lower electronic states, and on the coarse mesh, in our DFT code, 6 runs (96 to 97 atoms): 46 to 52 s each on one H100.", "single points in PBEsol, RPBE, optB86b-vdW, in our DFT code, 3 runs (96 to 97 atoms): 11 to 38 s each on one H100.", "relaxations of a reference crystal or molecule in each functional, in our DFT code, 4 runs (1 to 2 atoms): 8 to 30 s each on 8 vCPUs (AMD EPYC, Intel Xeon).", "a search for single sites' forms with the learned potential PET-MAD-S 1.6, which only proposes structures (96 atoms): 88 s on 4 vCPUs (AMD EPYC).", "r²SCAN relaxations of one site, in our DFT code (96 atoms): 749 s on 8 vCPUs (AMD EPYC 9755).", "a search for forms and paths with the learned potential PET-MAD-S 1.6, which only proposes structures (97 atoms): 528 s on 8 vCPUs (AMD EPYC).", "a stretch of the search for the lowest path, which is many r²SCAN relaxations and elastic bands, in our DFT code (97 atoms): 1,818 s on one H100."]}